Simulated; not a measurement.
{"formula": "La3Cu3Bi4", "space_group": "I-43d", "property": "infrared spectrum", "method": {"name": "r²SCAN+rVV10, from the harmonic vibrations at Γ and the Born charges, with the response to a field in r²SCAN", "program": "dft", "known_error": "In our tests of r²SCAN on 200 measured infrared and Raman lines of 41 crystals, half of the frequencies were within 1.6% and nine in ten within 7%, soft ones worst, but no intensity was compared with a measurement."}, "notes": ["By symmetry, the optical modes are A1 + 4E, seen in Raman spectra alone; 8T2, seen in both Raman and infrared spectra; and 3A2 + 7T1, seen in neither.", "Only a few kinds of bond are examined in naming a mode's motion, so it may also stretch others.", "The lines are at their harmonic, transverse frequencies. Stability away from Γ wasn't calculated. Intensities are areas, averaged over directions and for a mole of the formula as it's written. A relative one has the largest as 100, and is null where symmetry forbids the line. Only the main shares of the kinetic energy are given.", "The remaining notes are on the crystal's structure and ground state.", "The ground state's band edges weren't searched for again with spin–orbit coupling, so its gap with that may be too wide. The ground state's two gaps alone don't show whether spin–orbit coupling has inverted the bands.", "With spin–orbit coupling a gap in r²SCAN+rVV10 is usually too narrow, unless the bands are inverted, so it needn't be nearer the real one than the gap without."], "caution": "Some of these results are doubtful; see the notes after them.", "structure": {"cell": {"a": 10.024}, "sites": [["La", "12a", 0.375, 0, 0.25], ["Cu", "12b", 0.875, 0, 0.25], ["Bi", "16c", 0.0805, 0.0805, 0.0805]], "relaxed_in": "r²SCAN+rVV10", "starting_structure": "a calculated one from the Materials Project"}, "values": {"infrared_active_lines": 8, "strongest_line_cm-1": 119, "its_intensity_km_per_mol": 734, "total_intensity_km_per_mol": 1018, "highest_polar_longitudinal_frequency_cm-1": 163, "lines": [{"frequency_cm-1": 62, "symmetry": "A2", "relative_intensity": null, "raman_active": false, "kinetic_energy": "Bi 54%, La 39%"}, {"frequency_cm-1": 70, "symmetry": "T2", "relative_intensity": 6, "raman_active": true, "kinetic_energy": "Bi 58%, Cu 22%, La 19%"}, {"frequency_cm-1": 72, "symmetry": "T1", "relative_intensity": null, "raman_active": false, "kinetic_energy": "Bi 77%, La 22%"}, {"frequency_cm-1": 74, "symmetry": "E", "relative_intensity": null, "raman_active": true, "kinetic_energy": "La 51%, Bi 40%"}, {"frequency_cm-1": 76, "symmetry": "A1", "relative_intensity": null, "raman_active": true, "kinetic_energy": "Bi 100%"}, {"frequency_cm-1": 78, "symmetry": "T2", "relative_intensity": 1, "raman_active": true, "kinetic_energy": "Bi 89%"}, {"frequency_cm-1": 79, "symmetry": "T1", "relative_intensity": null, "raman_active": false, "kinetic_energy": "Bi 55%, La 24%, Cu 21%"}, {"frequency_cm-1": 79, "symmetry": "T1", "relative_intensity": null, "raman_active": false, "kinetic_energy": "Bi 76%"}, {"frequency_cm-1": 80, "symmetry": "E", "relative_intensity": null, "raman_active": true, "kinetic_energy": "Bi 67%, La 20%"}, {"frequency_cm-1": 92, "symmetry": "T2", "relative_intensity": 8, "raman_active": true, "kinetic_energy": "La 82%, Bi 16%"}, {"frequency_cm-1": 100, "symmetry": "T2", "relative_intensity": 1, "raman_active": true, "kinetic_energy": "La 50%, Cu 35%"}, {"frequency_cm-1": 102, "symmetry": "T1", "relative_intensity": null, "raman_active": false, "kinetic_energy": "Bi 43%, La 34%, Cu 23%"}, {"frequency_cm-1": 111, "symmetry": "E", "relative_intensity": null, "raman_active": true, "kinetic_energy": "Bi 72%, La 28%"}, {"frequency_cm-1": 114, "symmetry": "A2", "relative_intensity": null, "raman_active": false, "kinetic_energy": "La 55%, Bi 44%"}, {"frequency_cm-1": 119, "symmetry": "T2", "relative_intensity": 100, "raman_active": true, "kinetic_energy": "La 67%, Bi 33%"}, {"frequency_cm-1": 132, "symmetry": "T1", "relative_intensity": null, "raman_active": false, "kinetic_energy": "La 60%, Bi 24%, Cu 16%"}, {"frequency_cm-1": 133, "symmetry": "T1", "relative_intensity": null, "raman_active": false, "kinetic_energy": "Cu 70%, La 19%", "motion": "stretches Cu–Bi"}, {"frequency_cm-1": 138, "symmetry": "T2", "relative_intensity": 5, "raman_active": true, "kinetic_energy": "Cu 80%", "motion": "stretches Cu–Bi"}, {"frequency_cm-1": 143, "symmetry": "T1", "relative_intensity": null, "raman_active": false, "kinetic_energy": "Cu 58%, La 28%", "motion": "stretches Cu–Bi"}, {"frequency_cm-1": 145, "symmetry": "T2", "relative_intensity": 8, "raman_active": true, "kinetic_energy": "Cu 61%, La 32%", "motion": "stretches Cu–Bi"}, {"frequency_cm-1": 153, "symmetry": "A2", "relative_intensity": null, "raman_active": false, "kinetic_energy": "Cu 93%", "motion": "stretches Cu–Bi"}, {"frequency_cm-1": 161, "symmetry": "E", "relative_intensity": null, "raman_active": true, "kinetic_energy": "Cu 78%, Bi 21%", "motion": "stretches Cu–Bi"}, {"frequency_cm-1": 162, "symmetry": "T2", "relative_intensity": 9, "raman_active": true, "kinetic_energy": "Cu 75%", "motion": "stretches Cu–Bi"}]}, "ground_state": {"method": "r²SCAN+rVV10", "program": "dft", "energy_above_hull_meV_per_atom": 8, "magnetic_order": "none"}, "notes_on_the_results": {"notes": ["The Born charges, as means over directions and each element's atoms, are 3.21 for La, −0.16 for Cu and −2.29 for Bi. A line's dipole needn't follow from the mean Born charges, since their principal values run from 2.71 to 4.22 for La and from −0.45 to 0.41 for Cu. A flat surface's strongest phonon polariton, at which the permittivity is −1, lies at 126 cm⁻¹.", "Spin–orbit coupling may invert the bands, and these values, which leave it out, could then be far off.", "The remaining notes are on the crystal's structure and ground state.", "In r²SCAN+rVV10, a gap as narrow as this crystal's is often half the real one, or less."]}, "run_times": {"this_property": ["r²SCAN+rVV10 finite-difference Γ-point phonons with their ground state (20 atoms, 5×5×5 k-mesh): 5.3 min on 16 vCPUs (AMD EPYC).", "r²SCAN DFPT permittivity and Born charges with their ground state (20 atoms, 5×5×5 k-mesh, further k-points of its own for the field's response): 2.4 min on 16 vCPUs (AMD EPYC).", "Together these used 2.1 vCPU-hours."]}}